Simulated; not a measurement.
{"formula": "SrCa3Ru2O8", "space_group": "Iba2", "property": "plasma frequency and Fermi velocity", "method": {"name": "r²SCAN", "program": "The DFT code and BoltzTraP2 26.3.1", "known_error": "In our tests on 28 metals, its plasma frequencies missed the measured ones by 13% in the median and were mostly too high, most of all in the magnets Fe and FeSn, at 1.7 and 2.6 times the measured."}, "notes": ["BoltzTraP2 interpolated the bands from 1809 irreducible k-points. The sums over the Fermi surface are at 300 K, without spin–orbit coupling. The plasma frequency is Drude's, unscreened. All electrons are taken to have one mean free path λ, which isn't calculated. Correlations that make electrons heavier are left out.", "These are the figures of the magnetic order that is given, and can change much with that order.", "The remaining notes are on the crystal's structure and ground state.", "Without a U, r²SCAN can turn an insulating oxide or halide with moments into a metal.", "r²SCAN can give a metal moments that are too large, or that the real one lacks, and can choose the wrong order."], "caution": "Some of these results are doubtful; see the notes after them.", "values": {"plasma_frequency_eV": 2.47, "rms_fermi_velocity_1e5_m_per_s": 4.02, "resistivity_times_mean_free_path_1e-16_ohm_m2": 33.8, "lowest_plasma_frequency_eV": 0.3, "highest_plasma_frequency_eV": 3.02, "resistivity_times_mean_free_path_along_best_axis_1e-16_ohm_m2": 22.7, "resistivity_times_mean_free_path_along_worst_axis_1e-16_ohm_m2": null, "spin_polarisation_of_current_percent": -100}, "structure": {"cell": {"a": 5.328, "b": 5.328, "c": 25.18}, "sites": [["Sr", "4a", 0, 0, 0], ["Ca", "4a", 0, 0, 0.1526], ["Ca", "4b", 0, 0.5, 0.2487], ["Ca", "4b", 0, 0.5, 0.3999], ["Ru", "4a", 0, 0, 0.3238], ["Ru", "4b", 0, 0.5, 0.0781], ["O", "4a", 0, 0, 0.2423], ["O", "4a", 0, 0, 0.4047], ["O", "4b", 0, 0.5, 0.1594], ["O", "4b", 0, 0.5, 0.4936], ["O", "8c", 0.1852, 0.3148, 0.3242], ["O", "8c", 0.1937, 0.1937, 0.5795]], "relaxed_in": "r²SCAN", "starting_structure": "a calculated one from the Materials Project"}, "ground_state": {"method": "r²SCAN", "program": "dft", "energy_above_hull_meV_per_atom": 37, "magnetic_order": "ferromagnetic", "kind_of_order_is_decided_in_this_method": false}, "notes_on_the_results": {"notes": ["The plasma frequency is 3.02 eV along b, 3.01 along a and 0.30 along c, with a root mean square of 2.47.", "The resistivity times λ is 22.7 × 10⁻¹⁶ Ω m² along b, 22.8 along a and 1600 along c, with a harmonic mean of 33.8. A product of over 999 isn't given as a value, since it is only rough, and the k-mesh's noise can make it far too low.", "The mean plasma frequency is 0.00 eV for the majority spin and 2.47 eV for the minority spin, which add in squares. In these sums the two spins have 0.00 and 0.18 states per eV and atom. With one relaxation time, the current's spin polarisation is 100%, in favour of the minority spin.", "The remaining notes are on the crystal's structure and ground state.", "The magnetic order is undecided, since the lowest states are too close to rank with confidence.", "The ground state leaves out spin–orbit coupling, which is strong on Ru, and can change or remove the moments, and with them the order and any gap."]}, "run_times": {"this_property": ["r²SCAN single point with band energies, 14 runs (28 atoms, 240 k-points, spin-polarised): from 99 s (bands at 49 k-points) to 5.4 min (bands at 389 k-points) on 16 vCPUs (AMD EPYC), summing to 60 min.", "BoltzTraP2, band interpolation and Boltzmann transport, 5 runs (28 atoms): from 4 s (14 bands, 49 irreducible k-points) to 23 s (15 bands, 1,809 irreducible k-points) on 4 vCPUs (AMD EPYC), summing to 41 s.", "Together these used 16 vCPU-hours."]}}